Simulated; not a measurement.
{"formula": "Ba2TiO4", "space_group": "P2_1/c", "property": "dielectric response", "method": {"name": "r²SCAN perturbation theory, at 0 K", "program": "dft", "known_error": "In our tests against measurements, in r²SCAN, electronic permittivities under 5, in transition metals' compounds, were typically 10% off (4 crystals), and static ones under 20 were 4% off (85, mostly measured at room temperature)."}, "notes": ["The indices and the reflectance, at normal incidence, hold well below the gap and above the vibrations, and the polarisability is by Clausius and Mossotti's relation. A single permittivity is a mean over directions, and the single index and the reflectance follow from the mean electronic permittivity. The principal indices are listed lowest first, and the birefringence is their spread.", "Tensors have x along a and y in the plane of a and b, and a Born tensor is that of the atom at its site's listed position, with a row for each direction of the field. An element's sites are numbered in the structure's order.", "The listed frequencies are harmonic, at Γ and transverse, with each degenerate set given once. Stability away from Γ wasn't calculated.", "The remaining notes are on the crystal's structure and ground state.", "In a wide-gap oxide of Ti, V, Nb, Ta, Mo or W, the gap in r²SCAN is typically 0 to 15% below the measured edge of absorption, by our tests."], "values": {"static_permittivity": 14.5, "electronic_permittivity": 3.64, "ionic_permittivity": 10.9, "refractive_index": 1.91, "principal_refractive_indices": [1.882, 1.911, 1.931], "birefringence": 0.049, "reflectance_below_the_gap": 0.098, "electronic_polarisability_Å3_per_formula_unit": 13.9, "static_permittivity_tensor": [[14.6, 0, -1.1], [0, 13.0, 0], [-1.1, 0, 16.0]], "electronic_permittivity_tensor": [[3.64, 0, 0.03], [0, 3.73, 0], [0.03, 0, 3.55]], "born_charges_e": [{"site": "Ba1", "mean": 2.79, "tensor": [[2.75, 0.13, -0.12], [-0.03, 2.66, 0.05], [0.03, 0.18, 2.96]]}, {"site": "Ba2", "mean": 2.75, "tensor": [[2.69, 0.06, 0.14], [0.06, 3.13, 0], [-0.08, 0.08, 2.43]]}, {"site": "Ti", "mean": 3.28, "tensor": [[3.4, 0, 0.09], [0.03, 3.46, 0.06], [0.2, 0.01, 2.97]]}, {"site": "O1", "mean": -2.22, "tensor": [[-2.9, -0.61, 0.46], [-0.58, -2.04, 0.31], [0.44, 0.21, -1.73]]}, {"site": "O2", "mean": -2.18, "tensor": [[-1.83, 0.19, 0.26], [0.17, -1.92, -0.64], [0.23, -0.52, -2.78]]}, {"site": "O3", "mean": -2.18, "tensor": [[-1.36, 0.27, 0.06], [0.33, -3.68, 0.26], [0.08, 0.18, -1.52]]}, {"site": "O4", "mean": -2.23, "tensor": [[-2.75, -0.24, -0.89], [-0.2, -1.62, -0.32], [-0.9, -0.13, -2.34]]}], "infrared_active_frequencies_cm-1": [56, 61, 71, 83, 90, 96, 101, 106, 119, 124, 126, 135, 136, 149, 160, 161, 167, 172, 182, 185, 207, 279, 286, 289, 310, 315, 329, 333, 339, 364, 374, 674, 679, 679, 701, 714, 751, 769, 772], "permittivity_that_each_adds": [0.02, 0.09, 0.0, 0.03, 1.87, 0.0, 0.13, 0.01, 1.06, 0.0, 0.53, 0.45, 0.43, 1.1, 2.02, 1.13, 0.45, 0.09, 0.02, 0.12, 0.0, 0.0, 0.01, 0.0, 0.07, 0.0, 0.01, 0.08, 0.02, 0.08, 0.01, 0.31, 0.0, 0.29, 0.31, 0.04, 0.02, 0.03, 0.0], "other_optical_frequencies_cm-1": [48, 54, 73, 76, 82, 86, 86, 90, 90, 100, 108, 112, 127, 143, 149, 156, 158, 161, 165, 173, 176, 192, 199, 207, 277, 297, 310, 313, 327, 333, 352, 358, 365, 372, 665, 676, 683, 693, 715, 742, 759, 762], "highest_polar_longitudinal_frequency_cm-1": 822}, "measured": ["Measured: refractive index 1.891 (at 589 nm, least principal value).", "Measured: refractive index 1.954 (at 589 nm, greatest principal value)."], "structure": {"cell": {"a": 6.147, "b": 7.682, "c": 11.873, "beta": 117.45}, "sites": [["Ba", "4e", 0.0252, -0.0011, 0.3007], ["Ba", "4e", 0.3069, 0.1595, 0.0744], ["Ti", "4e", 0.3434, 0.72, 0.0828], ["O", "4e", 0.1425, 0.6754, 0.6375], ["O", "4e", 0.2591, 0.6813, 0.428], ["O", "4e", 0.2791, 0.0091, 0.5656], ["O", "4e", 0.3336, 0.2397, 0.8116]], "relaxed_in": "r²SCAN", "starting_structure": "a measured one from the Crystallography Open Database"}, "ground_state": {"method": "r²SCAN", "program": "dft", "energy_above_hull_meV_per_atom": 0, "magnetic_order": "none"}, "notes_on_the_results": {"notes": ["Of the 10.9 that the ions add to the mean permittivity, 2.02 comes from the vibration at 160 cm⁻¹ (kinetic energy 50% O, 28% Ba and 22% Ti), 1.87 from that at 90 cm⁻¹ (69% Ba and 24% O) and 1.13 from that at 161 cm⁻¹ (58% O, 30% Ba and 12% Ti). The polar vibrations' mean frequency, weighted by what each adds and taken over inverse squares, is 131 cm⁻¹.", "The lowest optical vibration's kinetic energy is 79% Ba and 16% O, and the highest one's 93% O.", "The structure's symmetry forbids piezoelectricity."]}, "run_times": {"this_property": ["r²SCAN DFPT Γ-point phonons, permittivity and Born charges with their ground state (28 atoms, 24 k-points): 10 min on 16 vCPUs (AMD EPYC)."]}}